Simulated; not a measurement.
{"material": "AgNbO₃/AgTa₀.₇₅Nb₀.₂₅O₃ on PbGeO₃(001)", "family": "junctions of perovskite oxides", "design": {"substrate": "PbGeO3", "face": "001", "first": "AgNbO3", "second": "AgTa0.75Nb0.25O3"}, "junction": "AgNbO₃/AgTa₀.₇₅Nb₀.₂₅O₃ on PbGeO₃(001)", "structure": "perovskite", "substrate": "PbGeO₃", "face": "(001)", "method": {"program": "dft", "version": "0.2.0 for most permittivities and relaxations of superlattices", "settings": "PAW at 520 eV. Each layer is relaxed in r²SCAN as a strained bulk crystal. Its band edges are those of a dielectric-dependent hybrid, which is PBE0 with its share of exact exchange set once to the inverse of the layer's electronic permittivity in r²SCAN. r²SCAN adds the shifts from a finer k-mesh and from spin–orbit coupling. The potentials at the atoms of an r²SCAN superlattice line up the two layers, whose middles are held while the interfaces relax, and the barriers are the mean of its two interfaces'."}, "check_against_measurements": {"summary": "The barrier for holes was compared with five measured junctions (Schafranek et al., 2011; Treske et al., 2015; Baniecki et al., 2017; Kim et al., 2019; Hoffmann et al., 2026), which are too few for a verdict. Two of the five are photoemission values that their authors think 0.3 and 0.4 eV too small, and two more junctions were left out since laboratories disagree. Its mean error was 0.58 eV in a value, more than the measured values' mean size of 0.34 eV, and 0.43 eV in a change between two junctions, which beats predicting no change (0.73 eV) only through one of the five. Two barriers calculated as 1.1 eV were measured as 0.16 and 0.30 eV, and one calculated as −0.54 eV as 0.15 eV. HSE06, which hadn't been chosen beforehand, did better on the same five, with 0.37 eV in a value and 0.16 eV in a change. The barrier for electrons did worse than predicting no change, with a mean error of 1.2 eV on six junctions, whose values were derived from valence offsets and gaps, or from tunnelling fits that their authors call underestimates (Kim et al., 2017 and 2019; Cho et al., 2021). Alloys and the gaps are unchecked.", "properties": {"barrier for holes": {"bar": "missed, with too few cases, an error in a change of 0.43 eV, against a bar of 0.35 and 0.73 for predicting no change, and an error in a value of 0.58 eV, against a bar of 0.17", "least_change_taken_as_resolved": "0.75 eV"}}, "failed": {"barrier for electrons": "an error in a change of 0.83 eV, against a bar of 0.13 and 0.27 for predicting no change"}}, "warnings": "An alloy is one small ordered cell, the interfaces are undoped, and the atoms don't vibrate. Whether a layer could be grown, or would relax its strain, separate or take another structure, is untested. Each bulk layer keeps a centre of inversion, so a ferroelectric is calculated unpolarised. The superlattice's free planes can polarise. In five junctions with a titanate, barring their moves in the plane changed the r²SCAN line-up by up to 0.05 eV. Relaxed in the DFT code's r²SCAN, eleven alloys' lattice constants lay from 0.1% below to 0.8% above the interpolated ones, so an alloy's strains can be out by that much. Two B cations in equal amounts are in rock-salt order, whose gap may be far from a random alloy's. The layers share an AO plane at one interface and a BO₂ plane at the other, and the barriers are the mean of the two. Those planes leave no charge even where the cations' valences differ, so any electron gas is left out.", "definitions": "The barrier for electrons is the second layer's conduction edge less the first's, and that for holes is the first's valence edge less the second's. Of the four methods, the last is the result, and the only one that the check against measurements speaks of. The substrate only sets the lattice in the plane. Strain is positive under tension, against a lattice that in an alloy is interpolated linearly between calculated ones.", "barriers_from_the_first_layer_into_the_second_eV": {"r²SCAN": {"electrons": 0.445, "holes": 0.026}, "HSE06": {"electrons": 0.511, "holes": 0.037}, "dielectric-dependent hybrid": {"electrons": 0.545, "holes": 0.161}, "that hybrid with spin–orbit coupling": {"electrons": 0.523, "holes": 0.162}}, "calculated_alignment": "straddling (type I)", "layers": [{"material": "AgNbO₃", "is_an_ordered_model_of_an_alloy": false, "strains_along_the_cell_vectors_in_the_plane_percent": [-2.23, -2.23], "principal_strains_in_the_plane_percent": [-2.23, -2.23], "strain_along_the_growth_percent": 1.63, "mean_bonds_A": {"Nb–O": 1.983}, "mean_B_O_B_angles_degrees": {"in the plane": 154.1, "across the plane": 167.3}, "electronic_permittivity_r2scan": 7.39, "share_of_exact_exchange": 0.135, "orbitals_of_the_edges_r2scan": {"valence": {"O 2p": 0.413, "Ag 4d": 0.586}, "conduction": {"Nb 4d": 0.998}}, "gap_eV": {"r²SCAN": 1.298, "HSE06": 2.295, "dielectric-dependent hybrid": 2.046, "that hybrid with spin–orbit coupling": 1.984}, "structure_before_relaxing_A": {"symbols": ["O", "O", "O", "O", "O", "O", "O", "O", "O", "O", "O", "O", "Nb", "Nb", "Nb", "Nb", "Ag", "Ag", "Ag", "Ag"], "cell": [[5.431, 0.0, 0.0], [0.0, 5.431, 0.0], [0.0, 0.0, 7.963134]], "positions": [[1.221975, 1.493525, -0.199077], [3.937475, 1.221975, 0.199077], [1.493525, 4.209025, -0.199077], [4.209025, 3.937475, 0.199077], [0.271552, 0.0, 1.990784], [2.443948, 2.7155, 1.990784], [1.221975, 1.493525, 4.180644], [3.937475, 1.221975, 3.78249], [1.493525, 4.209025, 4.180644], [4.209025, 3.937475, 3.78249], [-0.271552, 0.0, 5.972351], [2.987052, 2.7155, 5.972351], [0.0, 0.0, 0.0], [2.7155, 2.7155, 0.0], [0.0, 0.0, 3.981567], [2.7155, 2.7155, 3.981567], [2.7155, 0.0, 1.990784], [0.0, 2.7155, 1.990784], [2.7155, 0.0, 5.972351], [0.0, 2.7155, 5.972351]]}, "structure_after_relaxing_A": {"symbols": ["O", "O", "O", "O", "O", "O", "O", "O", "O", "O", "O", "O", "Nb", "Nb", "Nb", "Nb", "Ag", "Ag", "Ag", "Ag"], "cell": [[5.431, 0.0, 0.0], [0.0, 5.431, 0.0], [0.0, 0.0, 7.983976]], "positions": [[1.066524, 1.646806, 7.821721], [3.782024, 1.068694, 0.162255], [1.648976, 4.362306, 7.821721], [4.364476, 3.784194, 0.162255], [0.214784, 0.057302, 1.995994], [2.500716, 2.772802, 1.995994], [1.066524, 1.646806, 4.154243], [3.782024, 1.068694, 3.829733], [1.648976, 4.362306, 4.154243], [4.364476, 3.784194, 3.829733], [5.216216, -0.057302, 5.987982], [2.930284, 2.658198, 5.987982], [-0.0, 0.0, -0.0], [2.7155, 2.7155, -0.0], [-0.0, -0.0, 3.991988], [2.7155, 2.7155, 3.991988], [2.712658, -0.052544, 1.995994], [0.002842, 2.662956, 1.995994], [2.718342, 0.052544, 5.987982], [-0.002842, 2.768044, 5.987982]]}}, {"material": "AgTa₀.₇₅Nb₀.₂₅O₃", "is_an_ordered_model_of_an_alloy": true, "strains_along_the_cell_vectors_in_the_plane_percent": [-2.21, -2.21], "principal_strains_in_the_plane_percent": [-2.21, -2.21], "strain_along_the_growth_percent": 1.58, "mean_bonds_A": {"Ta–O": 1.979, "Nb–O": 1.981}, "mean_B_O_B_angles_degrees": {"in the plane": 154.9, "across the plane": 168.6}, "electronic_permittivity_r2scan": 6.37, "share_of_exact_exchange": 0.157, "orbitals_of_the_edges_r2scan": {"valence": {"O 2p": 0.413, "Ag 4d": 0.587}, "conduction": {"O 2p": 0.008, "Ta 5d": 0.641, "Nb 4d": 0.349}}, "gap_eV": {"r²SCAN": 1.769, "HSE06": 2.843, "dielectric-dependent hybrid": 2.752, "that hybrid with spin–orbit coupling": 2.668}, "structure_before_relaxing_A": {"symbols": ["O", "O", "O", "O", "O", "O", "O", "O", "O", "O", "O", "O", "Ta", "Ta", "Ta", "Nb", "Ag", "Ag", "Ag", "Ag"], "cell": [[5.431, 0.0, 0.0], [0.0, 5.431, 0.0], [0.0, 0.0, 7.96126]], "positions": [[1.221975, 1.493525, -0.19902], [3.937475, 1.221975, 0.19902], [1.493525, 4.209025, -0.19902], [4.209025, 3.937475, 0.19902], [0.271566, 0.0, 1.990315], [2.443934, 2.7155, 1.990315], [1.221975, 1.493525, 4.17965], [3.937475, 1.221975, 3.78161], [1.493525, 4.209025, 4.17965], [4.209025, 3.937475, 3.78161], [-0.271566, 0.0, 5.970945], [2.987066, 2.7155, 5.970945], [0.0, 0.0, 0.0], [2.7155, 2.7155, 0.0], [0.0, 0.0, 3.98063], [2.7155, 2.7155, 3.98063], [2.7155, 0.0, 1.990315], [0.0, 2.7155, 1.990315], [2.7155, 0.0, 5.970945], [0.0, 2.7155, 5.970945]]}, "structure_after_relaxing_A": {"symbols": ["O", "O", "O", "O", "O", "O", "O", "O", "O", "O", "O", "O", "Ta", "Ta", "Ta", "Nb", "Ag", "Ag", "Ag", "Ag"], "cell": [[5.431, 0.0, 0.0], [0.0, 5.431, 0.0], [0.001212, -0.001932, 7.979483]], "positions": [[1.075614, 1.637217, 7.834813], [3.790792, 1.07543, 0.145405], [1.64142, 4.353638, 7.834078], [4.356598, 3.79185, 0.14467], [0.192632, 0.047908, 1.995837], [2.522657, 2.763817, 1.991669], [1.071598, 1.641866, 4.134596], [3.787651, 1.071417, 3.844991], [1.64456, 4.35765, 4.134492], [4.360613, 3.787201, 3.844887], [5.23958, -0.049841, 5.983646], [2.909554, 2.66525, 5.987814], [-0.0, 0.0, -0.0], [2.7155, 2.7155, -0.0], [0.000606, -0.000966, 3.989741], [2.716106, 2.714534, 3.989741], [2.712052, -0.048868, 1.997335], [0.006713, 2.669666, 1.997053], [2.72016, 0.046936, 5.982147], [-0.005502, 2.759402, 5.982429]]}}], "superlattice": {"thicknesses_A": {"AgNbO₃": 22.0, "AgTa₀.₇₅Nb₀.₂₅O₃": 25.9}, "atoms_held": [1, 3, 6, 8, 11, 14, 17, 20, 23, 26, 29, 31, 34, 36, 39, 42, 45, 48, 51, 53, 56, 59, 63, 66, 70, 73, 76, 79, 82, 85, 89, 92, 95, 98, 102, 105, 108, 111, 115, 118], "structure_before_relaxing_A": {"symbols": ["O", "O", "O", "O", "O", "O", "O", "O", "O", "O", "O", "O", "O", "O", "O", "O", "O", "O", "O", "O", "O", "O", "O", "O", "O", "O", "O", "O", "O", "O", "O", "O", "O", "Nb", "Nb", "Nb", "Nb", "Nb", "Nb", "Nb", "Nb", "Nb", "Nb", "Nb", "Ag", "Ag", "Ag", "Ag", "Ag", "Ag", "Ag", "Ag", "Ag", "Ag", "Ag", "O", "O", "O", "O", "O", "O", "O", "O", "O", "O", "O", "O", "O", "O", "O", "O", "O", "O", "O", "O", "O", "O", "O", "O", "O", "O", "O", "O", "O", "O", "O", "O", "O", "O", "O", "O", "O", "O", "O", "Ta", "Ta", "Ta", "Ta", "Ta", "Ta", "Ta", "Ta", "Ta", "Ta", "Nb", "Nb", "Nb", "Ag", "Ag", "Ag", "Ag", "Ag", "Ag", "Ag", "Ag", "Ag", "Ag", "Ag", "Ag", "Ag"], "cell": [[5.431, 0.0, 0.0], [0.0, 5.431, 0.0], [0.003939, -0.006279, 47.889254]], "positions": [[1.070463, 1.640527, 47.726999], [1.066524, 1.646806, 7.821721], [1.066524, 1.646806, 15.805697], [3.782024, 1.068694, 8.146231], [3.782024, 1.068694, 16.130207], [1.652915, 4.356027, 47.726999], [1.648976, 4.362306, 7.821721], [1.648976, 4.362306, 15.805697], [4.364476, 3.784194, 8.146231], [4.364476, 3.784194, 16.130207], [0.214784, 0.057302, 1.995994], [0.214784, 0.057302, 9.97997], [0.214784, 0.057302, 17.963946], [2.500716, 2.772802, 1.995994], [2.500716, 2.772802, 9.97997], [2.500716, 2.772802, 17.963946], [1.066524, 1.646806, 4.154243], [1.066524, 1.646806, 12.138219], [1.066524, 1.646806, 20.122195], [3.782024, 1.068694, 3.829733], [3.782024, 1.068694, 11.813709], [3.782024, 1.068694, 19.797685], [1.648976, 4.362306, 4.154243], [1.648976, 4.362306, 12.138219], [1.648976, 4.362306, 20.122195], [4.364476, 3.784194, 3.829733], [4.364476, 3.784194, 11.813709], [4.364476, 3.784194, 19.797685], [5.216216, 5.373698, 5.987982], [5.216216, 5.373698, 13.971958], [2.930284, 2.658198, 5.987982], [2.930284, 2.658198, 13.971958], [2.930284, 2.658198, 21.955934], [0.0, 0.0, -0.0], [5.431, 0.0, 7.983976], [5.431, 0.0, 15.967952], [2.7155, 2.7155, 7.983976], [2.7155, 2.7155, 15.967952], [5.431, 0.0, 3.991988], [5.431, 0.0, 11.975964], [5.431, 0.0, 19.95994], [2.7155, 2.7155, 3.991988], [2.7155, 2.7155, 11.975964], [2.7155, 2.7155, 19.95994], [2.712658, 5.378456, 1.995994], [2.712658, 5.378456, 9.97997], [2.712658, 5.378456, 17.963946], [0.002842, 2.662956, 1.995994], [0.002842, 2.662956, 9.97997], [0.002842, 2.662956, 17.963946], [2.718342, 0.052544, 5.987982], [2.718342, 0.052544, 13.971958], [5.428158, 2.768044, 5.987982], [5.428158, 2.768044, 13.971958], [5.428158, 2.768044, 21.955934], [1.074705, 1.638666, 23.806135], [1.075917, 1.636734, 31.785618], [1.077129, 1.634802, 39.765101], [3.791095, 1.074947, 24.09621], [3.792307, 1.073015, 32.075693], [3.793519, 1.071083, 40.055176], [3.790792, 1.07543, 0.145405], [1.640511, 4.355087, 23.8054], [1.641723, 4.353155, 31.784883], [1.642935, 4.351223, 39.764366], [4.356901, 3.791367, 24.095475], [4.358113, 3.789435, 32.074958], [4.359325, 3.787503, 40.054441], [4.356598, 3.79185, 0.14467], [0.192935, 0.047425, 25.946642], [0.194147, 0.045493, 33.926125], [0.195359, 0.043561, 41.905608], [2.52296, 2.763334, 25.942474], [2.524172, 2.761402, 33.921957], [2.525384, 2.75947, 41.90144], [1.071901, 1.641383, 28.085401], [1.073113, 1.639451, 36.064884], [1.074325, 1.637519, 44.044367], [3.787954, 1.070934, 27.795796], [3.789166, 1.069002, 35.775279], [3.790378, 1.06707, 43.754762], [1.644863, 4.357167, 28.085297], [1.646075, 4.355235, 36.06478], [1.647287, 4.353303, 44.044263], [4.360916, 3.786718, 27.795692], [4.362128, 3.784786, 35.775175], [4.36334, 3.782854, 43.754658], [5.238671, 5.382608, 21.954968], [5.239883, 5.380676, 29.934451], [5.241095, 5.378744, 37.913934], [5.242307, 5.376812, 45.893417], [2.909857, 2.664767, 29.938619], [2.911069, 2.662835, 37.918102], [2.912281, 2.660903, 45.897585], [5.431303, -0.000483, 23.950805], [5.432515, -0.002415, 31.930288], [5.433727, -0.004347, 39.909771], [2.715803, 2.715017, 23.950805], [2.717015, 2.713085, 31.930288], [2.718227, 2.711153, 39.909771], [2.7155, 2.7155, 0.0], [5.431909, -0.001449, 27.940546], [5.433121, -0.003381, 35.920029], [5.434333, -0.005313, 43.899512], [2.716409, 2.714051, 27.940546], [2.717621, 2.712119, 35.920029], [2.718833, 2.710187, 43.899512], [2.712355, 5.381649, 25.94814], [2.713567, 5.379717, 33.927623], [2.714779, 5.377785, 41.907106], [0.007016, 2.669183, 25.947858], [0.008228, 2.667251, 33.927341], [0.00944, 2.665319, 41.906824], [2.719251, 0.048385, 21.953469], [2.720463, 0.046453, 29.932952], [2.721675, 0.044521, 37.912435], [2.722887, 0.042589, 45.891918], [5.425801, 2.758919, 29.933234], [5.427013, 2.756987, 37.912717], [5.428225, 2.755055, 45.8922]]}, "structure_after_relaxing_A": {"symbols": ["O", "O", "O", "O", "O", "O", "O", "O", "O", "O", "O", "O", "O", "O", "O", "O", "O", "O", "O", "O", "O", "O", "O", "O", "O", "O", "O", "O", "O", "O", "O", "O", "O", "Nb", "Nb", "Nb", "Nb", "Nb", "Nb", "Nb", "Nb", "Nb", "Nb", "Nb", "Ag", "Ag", "Ag", "Ag", "Ag", "Ag", "Ag", "Ag", "Ag", "Ag", "Ag", "O", "O", "O", "O", "O", "O", "O", "O", "O", "O", "O", "O", "O", "O", "O", "O", "O", "O", "O", "O", "O", "O", "O", "O", "O", "O", "O", "O", "O", "O", "O", "O", "O", "O", "O", "O", "O", "O", "O", "Ta", "Ta", "Ta", "Ta", "Ta", "Ta", "Ta", "Ta", "Ta", "Ta", "Nb", "Nb", "Nb", "Ag", "Ag", "Ag", "Ag", "Ag", "Ag", "Ag", "Ag", "Ag", "Ag", "Ag", "Ag", "Ag"], "cell": [[5.431, 0.0, 0.0], [0.0, 5.431, 0.0], [0.003939, -0.006279, 47.889254]], "positions": [[1.074432, 1.635289, 47.739106], [1.066524, 1.646806, 7.821721], [1.064614, 1.646871, 15.807861], [3.782024, 1.068694, 8.146231], [3.779378, 1.067724, 16.127446], [1.648652, 4.351305, 47.737646], [1.648976, 4.362306, 7.821721], [1.646957, 4.36236, 15.807772], [4.364476, 3.784194, 8.146231], [4.362875, 3.783205, 16.127832], [0.208469, 0.050996, 1.998478], [0.214784, 0.057302, 9.97997], [0.205323, 0.055911, 17.964235], [2.508442, 2.768195, 1.993871], [2.500716, 2.772802, 9.97997], [2.502255, 2.771994, 17.96388], [1.067523, 1.644461, 4.151733], [1.066524, 1.646806, 12.138219], [1.061024, 1.648268, 20.112521], [3.782481, 1.066266, 3.835352], [3.782024, 1.068694, 11.813709], [3.776646, 1.069616, 19.801957], [1.649124, 4.35945, 4.152432], [1.648976, 4.362306, 12.138219], [1.642958, 4.363769, 20.113683], [4.364593, 3.781367, 3.835355], [4.364476, 3.784194, 11.813709], [4.358918, 3.785376, 19.80241], [5.218035, 5.373339, 5.989023], [5.216216, 5.373698, 13.971958], [2.928633, 2.657819, 5.987646], [2.930284, 2.658198, 13.971958], [2.912998, 2.662552, 21.956999], [0.000314, -0.002883, 0.002614], [5.431, 0.0, 7.983976], [5.428479, -0.000246, 15.96808], [2.7155, 2.7155, 7.983976], [2.713874, 2.715326, 15.967699], [5.430928, -0.002568, 3.992535], [5.431, -0.0, 11.975964], [5.42474, 0.001123, 19.960041], [2.715889, 2.713242, 3.992933], [2.7155, 2.7155, 11.975964], [2.709261, 2.717136, 19.959979], [2.709451, 5.379778, 2.001339], [2.712658, 5.378456, 9.97997], [2.705672, 5.381461, 17.962342], [0.003717, 2.660725, 2.000964], [0.002842, 2.662956, 9.97997], [0.000332, 2.665121, 17.963053], [2.719988, 0.050452, 5.988978], [2.718342, 0.052544, 13.971958], [5.426877, 2.765718, 5.988816], [5.428158, 2.768044, 13.971958], [5.418241, 2.763244, 21.94928], [1.070067, 1.636429, 23.798292], [1.075917, 1.636734, 31.785618], [1.077084, 1.634243, 39.763594], [3.785857, 1.074917, 24.101219], [3.792307, 1.073015, 32.075693], [3.793696, 1.070967, 40.056939], [3.787041, 1.070704, 0.158446], [1.633925, 4.352676, 23.797719], [1.641723, 4.353155, 31.784883], [1.642758, 4.350446, 39.762996], [4.350203, 3.790559, 24.100408], [4.358113, 3.789435, 32.074958], [4.358648, 3.787388, 40.056293], [4.359985, 3.787036, 0.157459], [0.193557, 0.048245, 25.947152], [0.194147, 0.045493, 33.926125], [0.199508, 0.043242, 41.905271], [2.511926, 2.763555, 25.941514], [2.524172, 2.761402, 33.921957], [2.521217, 2.75864, 41.902363], [1.068176, 1.641285, 28.088314], [1.073113, 1.639451, 36.064884], [1.075251, 1.63504, 44.051463], [3.784417, 1.071338, 27.792901], [3.789166, 1.069002, 35.775279], [3.790355, 1.065292, 43.750693], [1.640997, 4.35667, 28.087525], [1.646075, 4.355235, 36.06478], [1.647882, 4.350348, 44.050585], [4.356289, 3.787237, 27.792098], [4.362128, 3.784786, 35.775175], [4.363358, 3.779922, 43.750336], [5.221588, 5.379063, 21.958536], [5.236416, 5.379915, 29.934363], [5.241095, 5.378744, 37.913934], [5.232636, 5.371257, 45.889537], [2.909498, 2.664509, 29.938038], [2.911069, 2.662835, 37.918102], [2.921602, 2.655634, 45.901483], [5.424925, -0.001772, 23.950523], [5.432515, -0.002415, 31.930288], [5.43388, -0.004798, 39.910017], [2.709579, 2.713991, 23.951047], [2.717015, 2.713085, 31.930288], [2.717846, 2.710634, 39.909941], [2.715137, 2.712898, 0.001489], [5.4283, -0.001523, 27.94028], [5.433121, -0.003381, 35.920029], [5.434515, -0.007655, 43.900371], [2.712282, 2.713957, 27.940439], [2.717621, 2.712119, 35.920029], [2.719437, 2.707735, 43.89931], [2.707318, 5.378845, 25.946996], [2.713567, 5.379717, 33.927623], [2.71538, 5.374173, 41.907779], [1.5e-05, 2.665785, 25.946397], [0.008228, 2.667251, 33.927341], [0.008713, 2.661924, 41.907383], [2.712604, 0.050768, 21.949424], [2.71818, 0.047399, 29.932603], [2.721675, 0.044521, 37.912435], [2.723591, 0.041645, 45.897166], [5.423779, 2.75969, 29.933662], [5.427013, 2.756987, 37.912717], [5.431033, 2.757238, 45.897679]]}}, "run_times": ["r²SCAN relaxation of a strained layer in the DFT code, 4 runs (20 atoms): 30 to 109 s each on 16 vCPUs (AMD EPYC, Intel Xeon).", "r²SCAN bands and permittivity of a strained layer in the DFT code, 2 runs (20 atoms): 138 to 244 s each on 16 vCPUs (Intel Xeon).", "r²SCAN, HSE06, dielectric-dependent hybrid and spin–orbit levels of a strained layer in the DFT code, 2 runs (20 atoms): 182 to 242 s each on 16 vCPUs (AMD EPYC, Intel Xeon).", "r²SCAN relaxation of the superlattice (120 atoms): 247 s on 16 vCPUs (Intel Xeon)."]}